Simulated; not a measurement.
{"formula": "Na2Cr(CO3)(SO4)", "space_group": "P2_1/m", "property": "relaxed structure and formation energy", "method": {"name": "r²SCAN+U (U = 1 eV on Cr)", "program": "dft", "known_error": "On oxides and halides with a U in our tests, it missed measured formation enthalpies by 0.03 eV per atom and volumes by 1% on average. Its competing phases and elements may have used any of our builds. Put on one zero, their energies agreed within 0.13 meV per atom in nine of ten, but about one magnetic run in fifty ended in another state."}, "notes": ["A learned potential took the relaxation's first steps, and DFT finished it. No distortion of lower symmetry was looked for, except any that an order of spins or orbitals brings, so the crystal may be unstable against one.", "The hull is built from a list of measured and predicted phases of these elements, in the same method. Most of those were relaxed by a learned potential and then loosely by DFT, which in a few left the potential's cell as it was.", "The energies of the metals with a U, and of O₂, F₂ and Cl₂, each have a shift that is fitted to measured formation enthalpies.", "A label such as O1 counts that element's sites, in the structure's order.", "Its gap is called direct or indirect in the zone of the magnetic cell, which is twice as large as the crystal's primitive cell and folds its bands.", "In our tests on oxides, the gap in r²SCAN with a U missed measured ones by 0.5 eV on average, and was about as often too wide as too narrow.", "r²SCAN+U can choose the wrong magnetic order, or give one to a crystal that really has none."], "caution": "Some of these results are doubtful; see the notes after them.", "structure": {"cell": {"a": 5.072, "b": 7.211, "c": 8.689, "beta": 91.74}, "sites": [["Na", "4f", 0.2396, -0.0014, 0.2858], ["Cr", "2e", 0.7826, 0.25, 0.1346], ["C", "2e", 0.7223, 0.25, 0.4128], ["S", "2e", 0.2779, 0.25, 0.8992], ["O", "2e", 0.1628, 0.25, 0.0559], ["O", "2e", 0.5251, 0.25, 0.3116], ["O", "2e", 0.5737, 0.25, 0.9232], ["O", "2e", 0.6918, 0.25, 0.5546], ["O", "2e", 0.9524, 0.25, 0.3495], ["O", "4f", 0.1969, 0.0822, 0.8153]], "relaxed_in": "r²SCAN+U (U = 1 eV on Cr)", "before_relaxation": {"source": "a calculated one from the Materials Project", "space_group": "P2_1/m", "cell": {"a": 5.211, "b": 7.237, "c": 8.941, "beta": 92.22}, "sites": [["Na", "4f", 0.2329, 0.0012, 0.2889], ["Cr", "2e", 0.7752, 0.25, 0.1391], ["C", "2e", 0.7219, 0.25, 0.4159], ["S", "2e", 0.269, 0.25, 0.9099], ["O", "2e", 0.1565, 0.25, 0.0629], ["O", "2e", 0.5245, 0.25, 0.3178], ["O", "2e", 0.5588, 0.25, 0.9332], ["O", "2e", 0.6965, 0.25, 0.5555], ["O", "2e", 0.9468, 0.25, 0.3529], ["O", "4f", 0.1881, 0.0819, 0.8269]]}}, "values": {"formation_energy_eV_per_atom": -1.854, "energy_above_hull_meV_per_atom": 136, "band_gap_eV": 2.39, "gap_is_direct": true, "least_direct_gap_eV": 2.39, "density_g_per_cm3": 2.66, "volume_Å3_per_atom": 13.24, "magnetic_order": "antiferromagnetic", "kind_of_order_is_decided_in_this_method": true, "net_moment_μB_per_formula_unit": 0.0, "dimensions_of_bonding": 3, "is_polar": false, "nearest_neighbours_Å": {"C–O": 1.25, "S–O": 1.46, "Cr–O": 2.03, "Na–O": 2.29}, "neighbours": {"Na": "7 O (6 at 2.29 to 2.74 and 1 at 3.07 Å)", "Cr": "6 O (4 at 2.03 to 2.09 and 2 at 2.44 Å) [CrO₆ octahedron, uneven bonds, angles 65 to 110°]", "C": "3 O (1 at 1.25 and 2 at 1.31 Å)", "S": "4 O (2 at 1.46, 1 at 1.50 and 1 at 1.51 Å)", "O1 and O3": "1 S at 1.50 to 1.51 Å, 1 Cr at 2.07 to 2.09 Å (S–O–Cr 127 to 134°) and 2 Na at 2.72 to 2.74 Å", "O2 and O5": "1 C at 1.31 Å, 1 Cr at 2.03 to 2.05 Å (C–O–Cr 91 to 92°) and 2 Na at 2.33 to 2.40 Å", "O4": "1 C at 1.25 Å and 2 Na at 2.29 Å", "O6": "1 S at 1.46 Å, 2 Na at 2.43 and 3.07 Å and 1 Cr at 2.44 Å"}, "shortest_distances_of_other_pairs_Å": {"Cr–C": 2.45, "Na–C": 3.17, "Na–Cr": 3.19, "Na–Na": 3.58}, "lowest_mixture_of_other_formulas": [{"formula": "NaCr(CO3)2", "space_group": "R-3", "share_of_atoms": 0.417, "formation_energy_eV_per_atom": -1.92, "structure_is_from": "Alexandria"}, {"formula": "Na2SO4", "space_group": "Fddd", "share_of_atoms": 0.389, "formation_energy_eV_per_atom": -2.054, "structure_is_from": "the Materials Project"}, {"formula": "Cr2O3", "space_group": "R-3c", "share_of_atoms": 0.093, "formation_energy_eV_per_atom": -2.375, "structure_is_from": "the Materials Project"}, {"formula": "Na3Cr(SO4)3", "space_group": "R-3", "share_of_atoms": 0.088, "formation_energy_eV_per_atom": -1.956, "structure_is_by_analogy": true}, {"formula": "S", "share_of_atoms": 0.014}], "energy_above_that_mixture_meV_per_atom": 136}, "notes_on_the_results": {"notes": ["Through its 7 O, Na shares faces with 1 Na and 1 Cr, edges with 1 Na, 1 Cr and 1 S, and corners with 2 Na, 1 Cr, 3 C and 2 S. Through its 6 O, Cr shares faces with 2 Na, edges with 2 Na and 1 C, and corners with 2 Na and 4 S. Through its 3 O, C shares an edge with 1 Cr, and corners with 6 Na. Through its 4 O, S shares edges with 2 Na, and corners with 4 Na and 4 Cr.", "The formation energy is relative to bcc Na, Cr's fitted energy, graphite, orthorhombic S₈ and O₂'s fitted energy.", "No other structure of this formula was found to lie lower.", "Occupations of the d shells' natural orbitals, out of 1 for each spin, with U = 1 eV on Cr: Cr, majority 0.99 × 2, 0.98, 0.96, 0.24 and minority 0.16, 0.07, 0.04 × 2, 0.03.", "The electrons with a U may settle in several states, and this is the lowest that a search found in this cell."]}, "run_times": {"relaxation_and_ground_state": ["The learned potential PET-OMat, first guess at the structure, which DFT may not use (24 atoms): 16 s on 4 vCPUs (AMD EPYC).", "r²SCAN+U single point, 16 runs (spin-polarised): from 5 s (24 atoms, 36 k-points) to 1.8 min (48 atoms, 72 k-points) on 16 vCPUs, summing to 6.7 min.", "r²SCAN+U single point, 4 runs (24 atoms, 24 k-points, spin-polarised, light settings): 14 to 35 s each on 4 vCPUs (Intel Xeon), summing to 99 s.", "r²SCAN+U search for the lowest filling of the orbitals (24 atoms, 12 k-points, spin-polarised, light settings): 27 s on 4 vCPUs (Intel Xeon).", "r²SCAN+U search for the lowest filling of the orbitals (48 atoms, 6 k-points, spin-polarised, light settings): 15 s on 16 vCPUs (Intel Xeon).", "r²SCAN+U relaxation (24 atoms, 36 k-points, spin-polarised, 8 steps): 13 s on 16 vCPUs (AMD EPYC).", "r²SCAN+U single point with band energies, 2 runs (48 atoms, 72 k-points, spin-polarised): 73 s (bands at 96 k-points) and 2.2 min (bands at 68 k-points) on 16 vCPUs.", "Together these used 3.0 vCPU-hours."]}}